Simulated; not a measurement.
{"material": "PtPb₄ on Si(111)", "family": "metallic compounds on silicon and germanium", "design": {"semiconductor": "Si", "face": "(111)", "contact": "PtPb4"}, "name": "PtPb₄ on Si(111)", "semiconductor": "Si", "semiconductor_face": "(111)", "contact": "PtPb4", "contact_structure": "relaxed from COD 1539051", "contact_space_group": "P4/nbm", "spin": "none, so any magnetic order is left out", "terminating_element": null, "segregated_element": null, "method": "Periodic cells of alternating semiconductor and contact, each with two interfaces and its own orientation of the contact, which takes the strain. The learned potential PET-MAD chose each cell's endings and arrangement. Our DFT code then relaxed all but the semiconductor's middle in r²SCAN (PAW, 480 eV). A barrier joins r²SCAN's Fermi level to the bulk's HSE06 band edges through the electrostatic potential in that middle, with spin–orbit coupling in the valence edge. It and the interface energy are means of the cell's two interfaces. The interface energy is against the bulk semiconductor and the strained contact, whose strain energy is the learned potential's, at the chemical potentials given, which are in the middle of any range that is left free, and against the pure element for any added atoms. That with no reservoir has each cell at the potentials that favour it least, of those that the two crystals allow. A relaxation has settled once its forces are under 0.12 eV/Å and the next step promises under 0.03 eV, or once they are under 0.35 eV/Å and two steps have gained under 0.03 eV.", "check_against_measurements": {"summary": "This method failed its comparison with measurements on such contacts. Against published barriers of 12 compound contacts on Si and Ge, half of them sputtered nitrides and most with one reading, it was 0.30 eV off (root mean square). The difference between two contacts was 0.36 eV off, which is worse than the 0.26 eV of predicting none, and had the right sign in only 7 of 18 pairs that differ by 0.2 eV or more. Three of the nitrides, including the worst miss, had an amorphous layer at the interface, which the calculation lacks, but it fails without them too. SiGe and interface energies are unchecked. So these values are this method's, and aren't known to be a real contact's.", "properties": {}}, "notes": ["with one cell, the barrier is that of the arrangement found, and another search could give a different one", "every interface is clean and at 0 K; the search lets the outer 3 to 4 Å of each crystal mix, which for a reactive metal can take up most or all of the contact, as that may be only 11 Å thick", "the search is short and can miss the lowest arrangement, and the barriers have no image lowering or band bending", "the k-mesh is shifted to leave out the zone's centre, so states at a band's very edge aren't sampled; a negative barrier means that the Fermi level lies in the band, and its size is rough", "VASP supplied the band edges' small steps from the k-mesh to the true extrema, and the spin–orbit shift"], "electron_barrier_eV": 0.53, "hole_barrier_eV": 0.59, "hse06_band_gap_eV": 1.12, "interface_energy_J_per_m2": 0.47, "interface_energy_with_no_reservoir_J_per_m2": 0.69, "values_are": "means over the cells", "cells_without_a_result": 0, "barrier_standard_error_eV": 0.14, "barrier_standard_error_is": "from the 0.14 eV by which such a contact's cells usually scatter", "chemical_potentials_against_the_elements_eV": {"Si": 0.0, "Pt": -0.42, "Pb": -0.1}, "cells": [{"contact_face": "(100)", "contact_strains_percent": [-1.2, -5.0], "area_angstrom2": 76.9, "formula": "Pb40Pt15Si95", "electron_barrier_eV": 0.53, "hole_barrier_eV": 0.59, "interface_energy_J_per_m2": 0.47, "k_mesh": [4, 2, 1], "largest_force_eV_per_angstrom": 0.051, "relaxation_settled": true, "thickest_mixed_layer_angstrom": 0.4, "contact_atoms": 55, "contact_atoms_over_3.6_angstrom_from_the_semiconductors": 39, "structure_from_the_learned_potential": {"lattice_angstrom": [[0.0, 6.662, 0.0], [-11.539, 0.0, 0.0], [-1.262, -1.702, 43.44]], "species": ["Pb", "Pb", "Pb", "Pb", "Pb", "Pb", "Pb", "Pb", "Pt", "Pt", "Si", "Si", "Si", "Pt", "Si", "Si", "Pt", "Si", "Si", "Si", "Si", "Si", "Si", "Si", "Si", "Si", "Si", "Si", "Si", "Si", "Si", "Si", "Si", "Si", "Si", "Si", "Si", "Si", "Si", "Si", "Si", "Si", "Si", "Si", "Si", "Si", "Si", "Si", "Si", "Si", "Si", "Si", "Si", "Si", "Si", "Si", "Si", "Si", "Si", "Si", "Si", "Si", "Si", "Si", "Si", "Si", "Si", "Si", "Si", "Si", "Si", "Si", "Si", "Si", "Si", "Si", "Si", "Si", "Si", "Si", "Si", "Si", "Si", "Si", "Si", "Si", "Si", "Si", "Si", "Si", "Si", "Si", "Si", "Si", "Si", "Si", "Si", "Si", "Si", "Si", "Si", "Si", "Si", "Si", "Si", "Si", "Si", "Pt", "Pt", "Pt", "Pb", "Pb", "Pb", "Pb", "Pb", "Pb", "Pb", "Pb", "Pt", "Pt", "Pb", "Pb", "Pb", "Pb", "Pb", "Pb", "Pb", "Pb", "Pt", "Pt", "Pb", "Pb", "Pb", "Pb", "Pb", "Pb", "Pb", "Pb", "Pt", "Pt", "Pb", "Pb", "Pb", "Pb", "Pb", "Pb", "Pb", "Pb", "Pt", "Pt"], "cartesian_positions_angstrom": [[-9.914, 0.458, -15.754], [-4.069, 0.4, -15.638], [-7.01, 2.723, -15.549], [-1.526, 3.009, -15.52], [-7.136, 5.965, -14.527], [-9.954, 4.01, -14.421], [-1.368, 6.175, -14.271], [-4.284, 3.97, -14.108], [-11.35, 1.753, -13.798], [-5.468, 1.404, -13.415], [-7.279, 2.087, -12.002], [-9.769, 5.439, -11.959], [-5.697, 6.197, -11.841], [-9.461, 1.16, -11.657], [-0.124, 2.255, -11.565], [-1.848, 5.597, -11.555], [-7.482, 4.525, -11.575], [-3.983, 2.2, -11.539], [-2.005, 3.386, -10.746], [-9.562, 3.418, -10.655], [-3.747, 0.024, -10.63], [-11.509, 6.67, -10.606], [-7.656, 0.079, -10.539], [-5.788, 3.23, -10.479], [-1.938, 3.318, -8.336], [-9.614, 3.359, -8.286], [-3.829, 6.643, -8.266], [-11.51, 6.652, -8.25], [-7.683, 0.026, -8.206], [-5.786, 3.339, -8.167], [-1.909, 1.106, -7.487], [-0.016, 4.429, -7.483], [-3.829, 4.431, -7.463], [-9.612, 1.139, -7.462], [-5.74, 1.103, -7.447], [-7.712, 4.46, -7.444], [-5.77, 1.11, -5.104], [-7.693, 4.442, -5.104], [-1.923, 1.11, -5.104], [-3.846, 4.442, -5.104], [-9.616, 1.11, -5.104], [0.0, 4.442, -5.104], [-3.846, 2.221, -4.318], [-5.77, 5.552, -4.318], [0.0, 2.221, -4.318], [-1.923, 5.552, -4.318], [-7.693, 2.221, -4.318], [-9.616, 5.552, -4.318], [-3.846, 2.221, -1.963], [-5.77, 5.552, -1.963], [0.0, 2.221, -1.963], [-1.923, 5.552, -1.963], [-7.693, 2.221, -1.963], [-9.616, 5.552, -1.963], [-1.923, 3.331, -1.178], [-3.846, 6.662, -1.178], [-9.616, 3.331, -1.178], [0.0, 6.662, -1.178], [-5.77, 3.331, -1.178], [-7.693, 6.662, -1.178], [-1.923, 3.331, 1.178], [-3.846, 6.662, 1.178], [-9.616, 3.331, 1.178], [0.0, 6.662, 1.178], [-5.77, 3.331, 1.178], [-7.693, 6.662, 1.178], [0.0, 4.442, 1.963], [-1.923, 1.11, 1.963], [-7.693, 4.442, 1.963], [-9.616, 1.11, 1.963], [-3.846, 4.442, 1.963], [-5.77, 1.11, 1.963], [0.0, 4.442, 4.318], [-1.923, 1.11, 4.318], [-7.693, 4.442, 4.318], [-9.616, 1.11, 4.318], [-3.846, 4.442, 4.318], [-5.77, 1.11, 4.318], [-9.616, 5.552, 5.104], [0.0, 2.221, 5.104], [-5.77, 5.552, 5.104], [-7.693, 2.221, 5.104], [-1.923, 5.552, 5.104], [-3.846, 2.221, 5.104], [-9.625, 5.553, 7.457], [-0.015, 2.214, 7.462], [-7.695, 2.214, 7.465], [-3.856, 2.186, 7.464], [-5.751, 5.55, 7.464], [-1.946, 5.57, 7.468], [-1.952, 3.34, 8.203], [-9.629, 3.326, 8.218], [-7.684, 6.646, 8.226], [-5.759, 3.322, 8.232], [-0.011, 6.658, 8.259], [-3.856, 6.656, 8.345], [-2.128, 3.426, 10.542], [-9.649, 3.309, 10.566], [-7.671, 0.008, 10.574], [-5.636, 3.439, 10.58], [-11.543, 0.005, 10.633], [-3.861, 6.591, 10.763], [-7.72, 4.418, 11.259], [-0.066, 4.399, 11.272], [-9.589, 1.092, 11.351], [-1.91, 1.19, 11.371], [-5.813, 1.17, 11.484], [-3.865, 4.439, 11.729], [-6.502, 3.123, 12.886], [-1.398, 3.176, 12.903], [-5.549, 5.771, 13.679], [-8.426, 1.189, 13.906], [-11.244, 5.376, 13.996], [-2.729, 0.968, 14.115], [-8.287, 4.391, 14.871], [-2.786, 4.437, 14.988], [-11.282, 2.113, 14.978], [-5.417, 2.161, 15.256], [-6.898, 6.551, 16.206], [-1.127, 6.553, 16.244], [-2.566, 2.132, 17.458], [-8.335, 2.144, 17.402], [-5.436, 4.446, 17.48], [-11.211, 4.325, 17.398], [-2.549, 5.458, 18.542], [-8.383, 5.449, 18.474], [-5.45, 1.051, 18.561], [-11.185, 1.034, 18.5], [-6.917, 3.252, 19.713], [-1.097, 3.245, 19.722], [-2.583, 1.066, 20.913], [-8.344, 1.028, 20.895], [-5.437, 5.43, 20.922], [-11.202, 5.461, 20.902], [-5.452, 2.113, 22.01], [-11.186, 2.118, 21.997], [-2.571, 4.393, 22.009], [-8.355, 4.363, 22.005], [-6.884, 6.558, 23.195], [-1.131, 6.604, 23.185], [-2.622, 2.126, 24.401], [-8.334, 2.09, 24.398], [-5.396, 4.372, 24.395], [-11.207, 4.41, 24.378], [-2.564, 5.519, 25.517], [-8.327, 5.41, 25.484], [-5.437, 1.005, 25.532], [-11.226, 1.102, 25.44], [-6.834, 3.201, 26.672], [-1.171, 3.259, 26.656]]}, "structure_relaxed_in_r2scan": {"lattice_angstrom": [[0.0, 6.662, 0.0], [-11.539, 0.0, 0.0], [-1.236, -1.707, 43.361]], "species": ["Pb", "Pb", "Pb", "Pb", "Pb", "Pb", "Pb", "Pb", "Pt", "Pt", "Si", "Si", "Si", "Pt", "Si", "Si", "Pt", "Si", "Si", "Si", "Si", "Si", "Si", "Si", "Si", "Si", "Si", "Si", "Si", "Si", "Si", "Si", "Si", "Si", "Si", "Si", "Si", "Si", "Si", "Si", "Si", "Si", "Si", "Si", "Si", "Si", "Si", "Si", "Si", "Si", "Si", "Si", "Si", "Si", "Si", "Si", "Si", "Si", "Si", "Si", "Si", "Si", "Si", "Si", "Si", "Si", "Si", "Si", "Si", "Si", "Si", "Si", "Si", "Si", "Si", "Si", "Si", "Si", "Si", "Si", "Si", "Si", "Si", "Si", "Si", "Si", "Si", "Si", "Si", "Si", "Si", "Si", "Si", "Si", "Si", "Si", "Si", "Si", "Si", "Si", "Si", "Si", "Si", "Si", "Si", "Si", "Si", "Pt", "Pt", "Pt", "Pb", "Pb", "Pb", "Pb", "Pb", "Pb", "Pb", "Pb", "Pt", "Pt", "Pb", "Pb", "Pb", "Pb", "Pb", "Pb", "Pb", "Pb", "Pt", "Pt", "Pb", "Pb", "Pb", "Pb", "Pb", "Pb", "Pb", "Pb", "Pt", "Pt", "Pb", "Pb", "Pb", "Pb", "Pb", "Pb", "Pb", "Pb", "Pt", "Pt"], "cartesian_positions_angstrom": [[-9.954, 0.462, -15.722], [-4.122, 0.4, -15.629], [-7.048, 2.766, -15.478], [-1.555, 2.947, -15.483], [-7.215, 5.975, -14.507], [-9.97, 4.016, -14.343], [-1.413, 6.108, -14.249], [-4.284, 4.03, -14.122], [-11.378, 1.729, -13.733], [-5.461, 1.449, -13.385], [-7.284, 2.086, -11.998], [-9.796, 5.42, -11.891], [-5.63, 6.18, -11.918], [-9.404, 1.134, -11.636], [-0.102, 2.253, -11.488], [-1.843, 5.595, -11.506], [-7.387, 4.534, -11.586], [-3.967, 2.195, -11.495], [-2.01, 3.381, -10.745], [-9.62, 3.414, -10.656], [-3.737, 0.019, -10.625], [-11.535, 6.699, -10.598], [-7.597, 0.07, -10.529], [-5.836, 3.078, -10.418], [-1.933, 3.319, -8.338], [-9.619, 3.355, -8.293], [-3.823, 6.64, -8.264], [-11.517, 6.656, -8.25], [-7.678, 0.019, -8.198], [-5.787, 3.344, -8.128], [-1.909, 1.109, -7.483], [-0.016, 4.429, -7.485], [-3.819, 4.432, -7.46], [-9.613, 1.133, -7.468], [-5.736, 1.093, -7.442], [-7.723, 4.451, -7.442], [-5.77, 1.11, -5.104], [-7.693, 4.442, -5.104], [-1.923, 1.11, -5.104], [-3.846, 4.442, -5.104], [-9.616, 1.11, -5.104], [0.0, 4.442, -5.104], [-3.846, 2.221, -4.318], [-5.77, 5.552, -4.318], [0.0, 2.221, -4.318], [-1.923, 5.552, -4.318], [-7.693, 2.221, -4.318], [-9.616, 5.552, -4.318], [-3.846, 2.221, -1.963], [-5.77, 5.552, -1.963], [0.0, 2.221, -1.963], [-1.923, 5.552, -1.963], [-7.693, 2.221, -1.963], [-9.616, 5.552, -1.963], [-1.923, 3.331, -1.178], [-3.846, 6.662, -1.178], [-9.616, 3.331, -1.178], [0.0, 6.662, -1.178], [-5.77, 3.331, -1.178], [-7.693, 6.662, -1.178], [-1.923, 3.331, 1.178], [-3.846, 6.662, 1.178], [-9.616, 3.331, 1.178], [0.0, 6.662, 1.178], [-5.77, 3.331, 1.178], [-7.693, 6.662, 1.178], [0.0, 4.442, 1.963], [-1.923, 1.11, 1.963], [-7.693, 4.442, 1.963], [-9.616, 1.11, 1.963], [-3.846, 4.442, 1.963], [-5.77, 1.11, 1.963], [0.0, 4.442, 4.318], [-1.923, 1.11, 4.318], [-7.693, 4.442, 4.318], [-9.616, 1.11, 4.318], [-3.846, 4.442, 4.318], [-5.77, 1.11, 4.318], [-9.616, 5.552, 5.104], [0.0, 2.221, 5.104], [-5.77, 5.552, 5.104], [-7.693, 2.221, 5.104], [-1.923, 5.552, 5.104], [-3.846, 2.221, 5.104], [-9.619, 5.56, 7.454], [-0.002, 2.217, 7.463], [-7.7, 2.218, 7.473], [-3.861, 2.2, 7.463], [-5.754, 5.556, 7.461], [-1.936, 5.58, 7.468], [-1.942, 3.338, 8.185], [-9.627, 3.341, 8.234], [-7.682, 6.648, 8.226], [-5.765, 3.331, 8.245], [0.001, 6.662, 8.262], [-3.856, 6.658, 8.321], [-2.076, 3.438, 10.513], [-9.652, 3.346, 10.586], [-7.672, 0.047, 10.573], [-5.611, 3.501, 10.599], [-11.543, 0.019, 10.631], [-3.869, 6.675, 10.713], [-7.716, 4.476, 11.29], [-0.064, 4.435, 11.306], [-9.598, 1.129, 11.347], [-1.91, 1.185, 11.357], [-5.796, 1.199, 11.469], [-3.798, 4.51, 11.669], [-6.546, 3.087, 12.838], [-1.44, 3.155, 12.859], [-5.546, 5.727, 13.694], [-8.496, 1.098, 13.925], [-11.181, 5.398, 14.005], [-2.722, 0.875, 14.115], [-8.304, 4.311, 14.867], [-2.73, 4.396, 15.039], [-11.278, 2.12, 14.993], [-5.411, 2.117, 15.199], [-6.922, 6.512, 16.127], [-1.08, 6.512, 16.23], [-2.553, 2.097, 17.439], [-8.362, 2.128, 17.42], [-5.431, 4.434, 17.452], [-11.178, 4.278, 17.416], [-2.548, 5.46, 18.503], [-8.376, 5.458, 18.429], [-5.446, 1.035, 18.467], [-11.182, 0.98, 18.488], [-6.912, 3.246, 19.707], [-1.106, 3.225, 19.712], [-2.59, 1.052, 20.92], [-8.353, 1.017, 20.877], [-5.436, 5.437, 20.906], [-11.216, 5.45, 20.921], [-5.435, 2.085, 21.972], [-11.183, 2.101, 21.971], [-2.584, 4.41, 22.01], [-8.374, 4.371, 21.95], [-6.902, 6.569, 23.154], [-1.14, 6.608, 23.209], [-2.62, 2.118, 24.429], [-8.337, 2.141, 24.376], [-5.398, 4.38, 24.344], [-11.217, 4.392, 24.404], [-2.58, 5.466, 25.496], [-8.336, 5.466, 25.448], [-5.452, 1.02, 25.496], [-11.184, 1.108, 25.4], [-6.856, 3.236, 26.61], [-1.13, 3.198, 26.702]]}}], "notes_on_the_results": {"notes": ["the search could add or remove atoms at the chemical potentials given, as if from a reservoir, and the interface energy includes what that gained; had the two crystals been their only source, with pure elements left over, the same cells would give 0.69 J/m², or less if those elements reacted in turn"]}, "run_times": ["structure search with the learned potential PET-MAD (150 atoms): 603 s on 16 vCPUs (AMD EPYC).", "r²SCAN relaxation in our DFT code (150 atoms): 469 s on 16 vCPUs (Intel Xeon).", "r²SCAN single point in our DFT code (150 atoms): 589 s on 16 vCPUs (Intel Xeon)."]}